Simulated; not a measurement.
{"formula": "BiAuS2", "space_group": "Cm", "property": "Bader charges", "method": {"name": "r²SCAN+rVV10, with Bader's analysis of the density", "program": "our DFT code", "known_error": "In our tests on over 100 crystals, our DFT code's and VASP's mean charges of an element differed by 0.01 e in the median, and by about 0.3 e at most, in perchlorates, where our DFT code's match a calculation with all the electrons."}, "notes": ["Sites are numbered by element in the order of the structure's list, and are given only where an element's atoms differ by 0.05 e or more.", "A Bader charge is not an oxidation state: in a salt it's usually smaller, and in an alloy it also counts how the atoms share the space.", "Our own script averages the atoms' charges, and gives any maximum of the density on a bond between two like atoms of a non-metal or metalloid to those atoms.", "The values leave out spin–orbit coupling.", "The remaining notes are on the crystal's structure and ground state.", "Without spin–orbit coupling, the gap in r²SCAN+rVV10 of a compound of Pb, Bi or Po can be far wider than the real one, as it is in PbTe and Bi₂Te₃.", "With spin–orbit coupling a gap in r²SCAN+rVV10 is usually too narrow, so it needn't be nearer the real one than the gap without."], "caution": "The crystal's structure or ground state is in some doubt; see the notes after the results.", "structure": {"cell": {"a": 12.49, "b": 7.554, "c": 4.172, "beta": 98.77}, "sites": [["Bi", "2a", 0, 0, 0], ["Bi", "2a", 0.4176, 0, 0.0105], ["Au", "4b", 0.162, 0.2574, 0.3761], ["S", "2a", 0.1739, 0, 0.6976], ["S", "2a", 0.6329, 0, 0.0329], ["S", "4b", 0.3971, 0.2639, 0.596]], "relaxed_in": "r²SCAN+rVV10", "starting_structure": "a calculated one from the Alexandria database"}, "values": {"mean_charges_e": {"Bi": 1.28, "Au": 0.12, "S": -0.7}, "charges_of_unlike_sites_e": {"S1": -0.59, "S2": -0.52, "S3": -0.85}, "mean_basin_volumes_Å3": {"Bi": 23.2, "Au": 24.3, "S": 24.9}}, "ground_state": {"method": "r²SCAN+rVV10", "program": "our DFT code", "energy_above_hull_meV_per_atom": 69, "magnetic_order": "none"}, "notes_on_the_results": {"notes": ["The remaining notes are on the crystal's structure and ground state.", "Another structure of this formula, one built by analogy with a form of AgBiS₂, in space group P3_221, lies 13 meV per atom below the crystal."]}, "run_times": {"this_property": ["Our DFT code, r²SCAN+rVV10 single point with Bader charges (8 atoms, 210 k-points): 35 s on 4 vCPUs (AMD EPYC)."]}}